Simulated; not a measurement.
{"material": "amorphous SiO₂/largely crystalline HfO₂ with an oxide layer of 75% Ba and 25% Po", "family": "dipole layers between amorphous silica and largely crystalline hafnia", "design": {"dopant": "Ba", "codopant": "Po", "share": 25}, "added_cations_1e14_per_cm2": {"Ba": 5.44, "Po": 1.81}, "method": "Learned potentials made this structure. NEP89 quenched the two films, and PET-MAD relaxed them, and then, with every mass set to 25 u, melted the middle of the stack at 5000 K, held it at 3200 K for 4.5 ps, cooled it to 1400 K in 9 ps and then to 100 K, and relaxed it. r²SCAN at 500 eV (PAW, Γ point, dipole correction) then relaxed it for up to 12 steps, towards 0.12 eV/Å. Atoms tagged 0 stayed where the potentials put them, and those tagged 2 moved as one body. The undoped stacks' and crystalline oxides' values were calculated beforehand in the DFT code, with the same PAW files. A threshold shift is the vacuum step of a blank, which is the same stack with a layer of HfO₂, less this stack's.", "check_against_measurements": "This method missed its check: for six elements, differences between mean shifts were 0.32 V off, where 0.25 was allowed and predicting no change gives 0.44. That supports a large change's direction, and not its size. The other quantities are unchecked. No measured shift was compared for Ba. No measured shift was compared for Po.", "limits": "There is no silicon channel, gate metal or fixed charge, and the layer was put at the interface by hand. The potentials have no explicit long-range electrostatics. PET-MAD's energies favour large dipoles more than r²SCAN's do, so it probably exaggerates differences between layers. The slab's free faces can set its gap. The melt's height is fixed by an assumed volume for each oxide, which the added thickness mostly repeats.", "note": "This is one small glass. Its step scatters from glass to glass by 0.6 to 1.2 V, depending on the layer, so only the mean of many is a prediction. A state's shares are as the DFT code divides it among the atoms, and another division would give other shares.", "zero_of_the_shifts": "The blank only adds HfO₂ to HfO₂, which should shift nothing, yet its vacuum step lies 0.26 ± 0.05 V from that of the stack with no layer, for an unknown cause. So the zero of these shifts is unsure by about that much, and those from the blank were mostly more negative than the measured ones.", "threshold_shift_of_all_cells_V": {"mean": -1.208, "standard_error": 0.083, "cells": 128, "mean_from_the_stack_with_no_layer": -0.944}, "r2SCAN": {"vacuum_step_hafnia_less_silica_eV": 0.067, "slab_gap_eV": 2.234, "highest_filled_state_shares": {"Si": 0.0, "O": 0.95, "Hf": 0.05, "Ba": 0.0, "Po": 0.0}, "lowest_empty_state_shares": {"Si": 0.04, "O": 0.47, "Hf": 0.0, "Ba": 0.01, "Po": 0.48}, "threshold_shift_V": -1.308, "largest_force_left_eV_per_angstrom": 0.116, "dopants": {"Ba": {"effective_coordination_number": 4.87, "oxygen_bond_angstrom": 2.65, "share_of_its_oxygens_on_Si": 0.67, "share_of_its_oxygens_on_Hf": 0.52}, "Po": {"effective_coordination_number": 4.32, "oxygen_bond_angstrom": 2.136, "share_of_its_oxygens_on_Si": 0.64, "share_of_its_oxygens_on_Hf": 0.36}}, "Si_O_Si_bridges": 39, "oxygens_on_one_Si": 18, "O_O_bonds": 0}, "structure_from_the_learned_potentials": {"cell_angstrom": [10.5, 10.5, 30.0], "elements": "Si Si O O O O Si Si O Si Si Si O O Si O O O O O Si Si Si O Si Si O O Si Si O Si O O O O O Si Si O O O O O O O O O O O Si O Si O O O Si O O O Si O O O O O O O O Si Si O O O O O Hf Hf Hf O O O Hf O O O O O Hf O Hf O Hf O O O O Hf O O Hf O Hf Hf Hf O O Hf Hf O Hf O O O O O Hf O O O O O Hf Hf Hf O Hf O Hf O O O O O O Hf O O O O O Hf O Hf O Ba O Ba O O Ba Po O O O O O Ba O Ba Po Ba", "tags": "111011101000100000101010100111110001000011100110010010100101111001100101112111111212122221212121122212221112112222121112212121122211112222221121111111111111111111", "positions_angstrom": [[2.89, 3.317, 13.911], [8.509, 0.75, 9.406], [1.585, 5.745, 9.843], [2.651, 1.291, 7.392], [6.358, 4.572, 14.246], [5.518, 3.006, 12.024], [4.424, 8.396, 12.584], [8.625, 1.405, 6.282], [8.092, 3.21, 12.801], [2.862, 2.906, 7.322], [1.826, 6.92, 8.675], [10.411, 3.842, 6.233], [7.657, 8.026, 16.17], [6.499, 3.457, 7.556], [7.624, 4.631, 7.6], [4.256, 3.054, 6.401], [7.015, 5.874, 6.776], [8.949, 10.359, 5.86], [9.583, 6.385, 10.615], [7.37, 8.236, 5.734], [0.312, 1.836, 14.139], [3.783, 0.12, 7.429], [0.375, 5.464, 10.95], [3.461, 9.398, 6.398], [7.975, 6.118, 10.33], [7.291, 8.768, 8.94], [8.755, 1.414, 7.926], [1.286, 3.19, 14.24], [5.177, 2.09, 15.668], [9.206, 2.769, 11.702], [3.93, 8.12, 17.016], [6.516, 3.295, 13.321], [2.096, 7.242, 5.529], [6.136, 8.044, 8.05], [7.091, 1.838, 5.796], [8.581, 2.261, 20.477], [9.135, 4.276, 7.145], [0.604, 6.722, 6.016], [6.324, 7.329, 6.587], [3.176, 3.6, 8.781], [2.979, 2.155, 12.74], [7.096, 5.561, 11.507], [10.253, 3.962, 11.207], [7.843, 4.937, 9.163], [9.776, 2.42, 5.65], [7.5, 7.692, 10.125], [2.523, 10.377, 11.089], [1.421, 3.504, 6.816], [3.222, 7.095, 7.852], [9.838, 9.505, 16.363], [3.409, 7.758, 6.374], [8.639, 8.682, 7.981], [9.11, 8.108, 16.878], [4.869, 7.239, 5.865], [4.199, 8.347, 10.911], [10.0, 7.893, 5.751], [8.78, 8.806, 6.333], [1.798, 8.292, 9.605], [7.026, 10.352, 9.188], [8.435, 2.047, 10.465], [2.228, 6.196, 13.399], [6.1, 1.944, 14.246], [9.729, 1.944, 15.355], [5.224, 0.85, 7.205], [3.758, 9.966, 8.89], [1.064, 0.473, 14.496], [1.588, 6.267, 14.834], [0.204, 5.249, 5.396], [0.657, 6.54, 7.634], [3.065, 9.208, 10.099], [5.748, 2.313, 6.684], [9.552, 10.272, 10.075], [3.107, 3.863, 19.842], [8.61, 3.793, 18.465], [7.821, 2.493, 24.599], [0.796, 9.516, 20.981], [9.582, 4.131, 20.281], [7.177, 2.472, 18.744], [5.092, 7.739, 20.421], [3.062, 7.563, 13.056], [0.66, 4.249, 19.022], [2.571, 5.997, 24.592], [10.216, 7.776, 20.338], [10.262, 2.496, 24.542], [10.16, 1.743, 12.604], [7.823, 5.991, 24.594], [2.564, 9.496, 24.596], [10.216, 7.748, 22.585], [8.967, 7.744, 24.172], [6.176, 9.554, 20.972], [6.38, 9.492, 23.071], [0.785, 2.375, 20.903], [8.968, 0.742, 24.174], [9.13, 6.033, 20.378], [7.494, 4.239, 22.782], [3.378, 1.191, 19.142], [9.005, 8.266, 18.508], [3.714, 0.744, 24.172], [4.966, 0.743, 22.587], [7.496, 0.74, 22.786], [1.809, 2.413, 19.069], [4.967, 7.742, 22.585], [3.714, 7.745, 24.169], [3.717, 4.245, 24.173], [4.749, 0.573, 20.474], [4.014, 6.227, 19.67], [4.71, 0.606, 16.126], [1.131, 5.997, 23.066], [7.452, 9.527, 19.199], [6.118, 5.99, 21.032], [6.381, 5.991, 23.07], [7.495, 7.744, 22.784], [4.966, 4.243, 22.589], [10.218, 0.744, 22.586], [2.144, 10.049, 17.089], [10.263, 5.996, 24.539], [4.984, 4.392, 20.416], [6.241, 7.957, 18.836], [1.131, 6.224, 20.997], [2.244, 7.748, 22.777], [2.246, 0.747, 22.78], [3.882, 9.271, 19.786], [6.38, 2.49, 23.072], [0.58, 0.627, 16.696], [1.128, 9.497, 23.066], [5.799, 0.374, 18.77], [2.108, 5.691, 19.356], [10.259, 9.497, 24.541], [1.131, 2.496, 23.068], [2.569, 2.496, 24.597], [2.396, 5.718, 17.302], [0.39, 0.862, 18.766], [5.818, 2.414, 20.732], [6.266, 2.553, 16.762], [5.005, 9.492, 24.539], [8.968, 4.241, 24.169], [5.011, 2.492, 24.545], [5.013, 5.996, 24.545], [7.816, 9.493, 24.604], [2.245, 4.246, 22.782], [5.957, 4.159, 18.781], [9.976, 0.666, 20.529], [10.217, 4.242, 22.583], [3.991, 9.994, 17.724], [3.908, 3.039, 15.147], [4.684, 4.872, 10.244], [10.047, 6.868, 16.449], [7.727, 6.55, 13.746], [0.984, 6.103, 12.319], [5.74, 7.8, 13.162], [0.281, 9.563, 11.985], [4.323, 1.11, 11.711], [1.154, 7.482, 18.778], [1.523, 2.395, 17.09], [3.115, 4.801, 13.223], [4.421, 10.025, 13.006], [8.797, 9.489, 20.654], [10.379, 4.329, 16.512], [8.181, 0.657, 18.209], [7.584, 0.188, 15.621], [1.795, 7.552, 16.668], [5.598, 6.062, 17.058]]}, "structure_after_r2SCAN": {"cell_angstrom": [10.5, 10.5, 30.0], "elements": "Si Si O O O O Si Si O Si Si Si O O Si O O O O O Si Si Si O Si Si O O Si Si O Si O O O O O Si Si O O O O O O O O O O O Si O Si O O O Si O O O Si O O O O O O O O Si Si O O O O O Hf Hf Hf O O O Hf O O O O O Hf O Hf O Hf O O O O Hf O O Hf O Hf Hf Hf O O Hf Hf O Hf O O O O O Hf O O O O O Hf Hf Hf O Hf O Hf O O O O O O Hf O O O O O Hf O Hf O Ba O Ba O O Ba Po O O O O O Ba O Ba Po Ba", "tags": "111011101000100000101010100111110001000011100110010010100101111001100101112111111212122221212121122212221112112222121112212121122211112222221121111111111111111111", "positions_angstrom": [[2.513, 3.191, 13.979], [8.456, 0.767, 9.399], [1.567, 5.708, 9.802], [2.651, 1.291, 7.392], [6.097, 4.383, 14.273], [5.305, 3.081, 11.876], [4.318, 8.225, 12.585], [8.625, 1.405, 6.282], [7.832, 3.086, 12.772], [2.862, 2.906, 7.322], [1.826, 6.92, 8.675], [10.411, 3.842, 6.233], [7.042, 7.919, 16.059], [6.499, 3.457, 7.556], [7.624, 4.631, 7.6], [4.256, 3.054, 6.401], [7.015, 5.874, 6.776], [8.949, 10.359, 5.86], [9.602, 6.416, 10.427], [7.37, 8.236, 5.734], [-0.046, 1.667, 14.032], [3.783, 0.12, 7.429], [0.289, 5.397, 10.832], [3.461, 9.398, 6.398], [7.989, 6.13, 10.313], [7.291, 8.768, 8.94], [8.755, 1.414, 7.926], [0.907, 3.031, 14.226], [4.722, 1.869, 15.557], [8.976, 2.764, 11.635], [3.312, 7.859, 16.805], [6.227, 3.231, 13.207], [2.096, 7.242, 5.529], [6.136, 8.044, 8.05], [7.091, 1.838, 5.796], [7.936, 1.993, 20.307], [9.135, 4.276, 7.145], [0.604, 6.722, 6.016], [6.324, 7.329, 6.587], [3.176, 3.6, 8.781], [2.748, 2.021, 12.848], [7.2, 5.523, 11.52], [10.039, 3.948, 11.118], [7.843, 4.937, 9.163], [9.776, 2.42, 5.65], [7.474, 7.696, 10.131], [2.528, 10.374, 11.108], [1.421, 3.504, 6.816], [3.222, 7.095, 7.852], [9.314, 9.241, 16.173], [3.409, 7.758, 6.374], [8.639, 8.682, 7.981], [8.53, 7.88, 16.7], [4.869, 7.239, 5.865], [4.17, 8.333, 10.909], [10.0, 7.893, 5.751], [8.78, 8.806, 6.333], [1.796, 8.289, 9.599], [7.026, 10.352, 9.188], [8.216, 2.073, 10.386], [2.009, 6.104, 13.35], [5.52, 1.77, 13.968], [9.292, 1.686, 15.172], [5.224, 0.85, 7.205], [3.758, 9.966, 8.89], [0.683, 0.277, 14.311], [1.228, 6.376, 14.68], [0.204, 5.249, 5.396], [0.657, 6.54, 7.634], [3.062, 9.218, 10.102], [5.748, 2.313, 6.684], [9.518, 10.335, 10.092], [2.455, 3.577, 19.714], [7.989, 3.542, 18.317], [7.108, 2.19, 24.41], [0.114, 9.228, 20.778], [8.968, 3.868, 20.149], [6.608, 2.18, 18.615], [4.446, 7.431, 20.227], [2.954, 7.357, 12.924], [0.031, 3.942, 18.85], [1.858, 5.694, 24.403], [9.544, 7.47, 20.173], [9.55, 2.193, 24.352], [9.921, 1.696, 12.467], [7.11, 5.688, 24.404], [1.851, 9.194, 24.407], [9.503, 7.445, 22.396], [8.254, 7.442, 23.982], [5.51, 9.248, 20.766], [5.668, 9.19, 22.882], [0.12, 2.074, 20.724], [8.255, 0.439, 23.984], [8.44, 5.745, 20.193], [6.781, 3.936, 22.593], [2.776, 0.906, 18.955], [8.418, 7.972, 18.323], [3.002, 0.441, 23.982], [4.254, 0.44, 22.398], [6.783, 0.437, 22.596], [1.197, 2.129, 18.939], [4.254, 7.439, 22.395], [3.002, 7.443, 23.979], [3.004, 3.942, 23.984], [4.132, 0.286, 20.296], [3.376, 5.93, 19.434], [4.191, 0.402, 15.944], [0.418, 5.695, 22.876], [6.818, 9.214, 18.99], [5.444, 5.685, 20.824], [5.668, 5.689, 22.881], [6.782, 7.441, 22.594], [4.254, 3.94, 22.399], [9.505, 0.441, 22.396], [1.59, 9.802, 16.895], [9.551, 5.694, 24.349], [4.341, 4.08, 20.219], [5.608, 7.638, 18.642], [0.433, 5.87, 20.814], [1.532, 7.445, 22.588], [1.533, 0.444, 22.591], [3.268, 8.984, 19.531], [5.667, 2.187, 22.882], [0.023, 0.392, 16.575], [0.415, 9.194, 22.877], [5.205, 0.107, 18.579], [1.458, 5.393, 19.188], [9.546, 9.194, 24.352], [0.418, 2.193, 22.879], [1.857, 2.194, 24.408], [1.718, 5.456, 17.13], [-0.206, 0.574, 18.587], [5.181, 2.114, 20.568], [5.948, 2.227, 16.508], [4.293, 9.19, 24.35], [8.255, 3.938, 23.98], [4.299, 2.19, 24.356], [4.3, 5.694, 24.355], [7.103, 9.19, 24.415], [1.533, 3.943, 22.593], [5.261, 3.77, 18.548], [9.315, 0.359, 20.34], [9.504, 3.939, 22.394], [3.432, 9.746, 17.544], [3.51, 2.936, 15.238], [4.687, 4.899, 10.208], [9.359, 6.613, 16.155], [7.591, 6.354, 13.856], [0.835, 5.97, 12.23], [5.635, 7.569, 13.079], [0.237, 9.471, 11.967], [4.222, 0.992, 12.037], [0.504, 7.19, 18.669], [0.968, 2.139, 16.952], [2.823, 4.672, 13.359], [4.251, 9.781, 13.169], [8.116, 9.198, 20.47], [9.741, 4.077, 16.419], [7.621, 0.352, 18.06], [7.08, -0.047, 15.433], [1.225, 7.355, 16.602], [4.977, 5.768, 16.877]]}, "run_times": ["melt and quench of 2 cells with the learned potential PET-MAD, 64 runs (162 atoms): 1,970 to 12,846 s each on 4 vCPUs (AMD EPYC, Intel Xeon).", "r²SCAN relaxation, 128 runs (162 atoms): 371 to 2,532 s each on 16 vCPUs (AMD EPYC, Intel Xeon).", "HSE06 single point, 4 runs (162 atoms): 584 to 1,464 s each on 16 vCPUs (AMD EPYC, Intel Xeon)."]}